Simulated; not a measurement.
{"formula": "AgFeZr2F11", "space_group": "C2/m", "property": "relaxed structure and formation energy", "method": {"name": "r²SCAN+U (U = 2.5 eV on Fe)", "program": "dft", "known_error": "On oxides and halides with a U in our tests, it missed measured formation enthalpies by 0.03 eV per atom and volumes by 1% on average. Its competing phases and elements may have used any of our builds. Put on one zero, their energies agreed within 0.13 meV per atom in nine of ten, but about one magnetic run in fifty ended in another state."}, "notes": ["The hull is built from a list of measured and predicted phases of these elements, in the same method. Most of those were relaxed by a learned potential and then loosely by DFT, which in a few left the potential's cell as it was.", "The energies of the metals with a U, and of O₂, F₂ and Cl₂, each have a shift that is fitted to measured formation enthalpies.", "In our tests on fluorides of Cr and Co, the method favoured the metal's higher valence by about 0.2 eV per metal atom, which bears on the energy above the hull.", "A label such as F1 counts that element's sites, in the structure's order.", "Our list of phases has no other structure of this formula, so none was compared.", "Its gap is called direct or indirect in the zone of the magnetic cell, which is twice as large as the crystal's primitive cell and folds its bands.", "In our tests on five chlorides and bromides, the gap in r²SCAN with a U was up to 1.5 eV too narrow. We have tested no fluoride, whose gap may be several eV too narrow.", "r²SCAN+U can choose the wrong magnetic order, or give one to a crystal that really has none."], "caution": "Some of these results are doubtful; see the notes after them.", "structure": {"cell": {"a": 9.323, "b": 6.909, "c": 7.809, "beta": 116.65}, "sites": [["Ag", "2a", 0, 0, 0], ["Fe", "2c", 0, 0, 0.5], ["Zr", "4i", 0.4864, 0, 0.7592], ["F", "2d", 0, 0.5, 0.5], ["F", "4g", 0, 0.3346, 0], ["F", "4i", 0.2418, 0, 0.6544], ["F", "4i", 0.28, 0, 0.1086], ["F", "8j", 0.027, 0.2137, 0.3184]], "relaxed_in": "r²SCAN+U (U = 2.5 eV on Fe)", "before_relaxation": {"source": "a calculated one from the Open Quantum Materials Database", "space_group": "C2/m", "cell": {"a": 8.886, "b": 6.678, "c": 7.65, "beta": 116.4}, "sites": [["Ag", "2a", 0, 0, 0], ["Fe", "2c", 0, 0, 0.5], ["Zr", "4i", 0.4623, 0, 0.7471], ["F", "2d", 0, 0.5, 0.5], ["F", "4g", 0, 0.3281, 0], ["F", "4i", 0.22, 0, 0.7217], ["F", "4i", 0.2915, 0, 0.1213], ["F", "8j", 0.0848, 0.2088, 0.3518]]}}, "values": {"formation_energy_eV_per_atom": -3.368, "energy_above_hull_meV_per_atom": 43, "band_gap_eV": 3.18, "gap_is_direct": true, "least_direct_gap_eV": 3.18, "density_g_per_cm3": 4.1, "volume_Å3_per_atom": 14.98, "magnetic_order": "antiferromagnetic", "kind_of_order_is_decided_in_this_method": false, "net_moment_μB_per_formula_unit": 0.0, "dimensions_of_bonding": 3, "is_polar": false, "nearest_neighbours_Å": {"Zr–F": 1.95, "Fe–F": 2.02, "Ag–F": 2.31}, "neighbours": {"Ag": "8 F (2 at 2.31, 2 at 2.36 and 4 at 2.80 Å) [AgF₈ hexagonal bipyramid]", "Fe": "6 F (2 at 2.02 and 4 at 2.14 Å) [FeF₆ octahedron]", "Zr": "7 F at 1.95 to 2.15 Å [ZrF₇ pentagonal bipyramid]", "F1": "2 Zr at 2.08 Å (180° apart)", "F2": "2 Zr at 2.15 Å and 1 Ag at 2.31 Å", "F3": "1 Fe at 2.02 Å and 1 Zr at 2.05 Å (Fe–F–Zr 169°)", "F4": "1 Zr at 1.95 Å and 1 Ag at 2.36 Å (Zr–F–Ag 171°)", "F5": "1 Zr at 2.06 Å, 1 Fe at 2.14 Å (Zr–F–Fe 148°) and 1 Ag at 2.80 Å"}, "shortest_distances_of_other_pairs_Å": {"Zr–Zr": 3.65, "Ag–Fe": 3.9, "Ag–Zr": 3.91}, "lowest_mixture_of_other_formulas": [{"formula": "ZrF4", "space_group": "P2_1/c", "share_of_atoms": 0.667, "formation_energy_eV_per_atom": -4.062, "structure_is_from": "the Materials Project"}, {"formula": "FeF3", "space_group": "R-3c", "share_of_atoms": 0.267, "formation_energy_eV_per_atom": -2.638, "structure_is_from": "the Materials Project"}, {"formula": "Ag", "share_of_atoms": 0.067}], "energy_above_that_mixture_meV_per_atom": 43}, "notes_on_the_results": {"notes": ["DFT reaches this structure both by itself and after a learned potential has taken the relaxation's first steps. No distortion of lower symmetry was looked for, except any that an order of spins or orbitals brings, so the crystal may be unstable against one.", "The lowest orders that were compared lie within 1 meV per magnetic atom of each other, so in this method the crystal would order only below about 10 K, if at all, unless other pairs of spins couple more strongly.", "The crystal's relaxation moved far from the starting structure.", "Through its 8 F, Ag shares edges with 2 Fe and 4 Zr, and corners with 2 Zr. Through its 6 F, Fe shares edges with 2 Ag, and corners with 6 Zr. Through its 7 F, Zr shares edges with 2 Ag and 1 Zr, and corners with 1 Ag, 3 Fe and 1 Zr.", "The formation energy is relative to fcc Ag, Fe's fitted energy, ω-Zr (not its usual form) and F₂'s fitted energy.", "The magnetic order is undecided, since the lowest states are too close to rank with confidence.", "The gap depends on the order: in r²SCAN+U and on the same k-points, another state, with a net moment of 4.0 μB per formula unit, has a gap that is 0.06 eV narrower.", "Occupations of the d shells' natural orbitals, out of 1 for each spin, with U = 2.5 eV on Fe: Fe, majority 1.00 × 3, 0.99 × 2 and minority 1.00, 0.08, 0.05, 0.02 × 2.", "The electrons with a U may settle in several states, and this is the lowest that a search found in this cell."]}, "run_times": {"relaxation_and_ground_state": ["The learned potential PET-OMat, first guess at the structure, which DFT may not use (15 atoms): 10 s on 4 vCPUs (Intel Xeon).", "r²SCAN+U single point, 12 runs: from 8 s (15 atoms, 32 k-points, light settings) to 27 s (30 atoms, 16 k-points, spin-polarised, light settings) on 4 vCPUs (AMD EPYC), summing to 3.6 min.", "r²SCAN+U single point, 8 runs (spin-polarised): from 12 s (30 atoms, 12 k-points, light settings) to 79 s (30 atoms, 96 k-points) on 16 vCPUs (AMD EPYC), summing to 3.3 min.", "r²SCAN+U search for the lowest filling of the orbitals, 3 runs (spin-polarised, light settings): from 36 s (30 atoms, 6 k-points) to 88 s (15 atoms, 12 k-points) on 4 vCPUs (AMD EPYC), summing to 2.8 min.", "r²SCAN+U relaxation, 2 runs (15 atoms, spin-polarised): 15 s (32 k-points, 9 steps) and 21 s (45 k-points, 7 steps) on 16 vCPUs (AMD EPYC).", "r²SCAN+U single point with band energies, 2 runs (30 atoms, 96 k-points, spin-polarised): 61 s (bands at 29 k-points) and 98 s (bands at 116 k-points) on 16 vCPUs (AMD EPYC).", "Together these used 2.2 vCPU-hours."]}}